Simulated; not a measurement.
{"formula": "Ca4Ge5Si2", "space_group": "P2/m", "property": "optical response and colour of a metal", "method": {"name": "r²SCAN", "program": "dft", "known_error": "In our tests on 21 metals, its reflectance near 633 nm missed the measured one by 4 percentage points in the median, but by 19 to 28 in copper, TiN and AuAl₂, and in an earlier test by 38 in VN."}, "notes": ["The spectrum is that of independent particles, without local fields or spin–orbit coupling. The free electrons' damping isn't calculated, but taken as 0.1 eV. The transitions between bands are smeared by 0.1 eV, and their lifetimes, which would smooth peaks and dips, are left out.", "A reflectance is a flat surface's at normal incidence, and the colour is that of its mirror reflection in daylight. They and ε are means over polarisations. The film is free-standing and has that mean ε, and the sunlight is AM1.5G. The sphere is far smaller than the wavelength, and a value for a range is a mean over photon energy. The dip is the lowest clear local minimum from 390 to 750 nm, and its place is only rough.", "The lowest plasmon is taken as the first energy at which ε₁ rises through zero with an ε₂ under 2, or under 5 if that zero is sharp. The strongest peak of energy loss can lie far higher. Over 8 eV ε₁ often grazes zero, so the plasmon can be many eV wide, and another zero could have counted. Its energy hasn't been tested against measurement."], "structure": {"cell": {"a": 6.992, "b": 4.42, "c": 7.94, "beta": 90.58}, "sites": [["Ca", "2m", 0.2418, 0, 0.3749], ["Ca", "2m", 0.2703, 0, 0.8699], ["Ge", "1b", 0, 0.5, 0], ["Ge", "2n", 0.0731, 0.5, 0.651], ["Ge", "2n", 0.3812, 0.5, 0.1212], ["Si", "2n", 0.4171, 0.5, 0.6258]], "relaxed_in": "r²SCAN", "starting_structure": "a calculated one from the Alexandria database"}, "values": {"unscreened_plasma_energy_of_free_electrons_eV": 3.48, "least_unscreened_plasma_energy_over_polarisations_eV": 3.12, "polarisation_of_plasmon_and_onset": "in the direction in which the crystal conducts best", "lowest_plasmon_eV": 13.91, "interband_onset_eV": null, "reflectance_percent": {"450 nm": 50, "550 nm": 47, "633 nm": 45, "650 nm": 45}, "permittivity_at_633_nm": {"ε1": 0.27, "ε2": 19}, "dip_in_reflectance": {"wavelength_nm": 630, "reflectance_percent": 45}, "interband_ε2": {"0.5 eV": 44, "0.75 eV": 34, "1 eV": 28, "1.25 eV": 24, "1.5 eV": 22, "2 eV": 18, "3 eV": 12, "5 eV": 7.1}, "colour_CIELAB": {"L*": 74, "a*": 0, "b*": -3, "C*": 3}, "sunlight_absorbed_by_an_opaque_piece_percent": 47, "daylight_through_a_10_nm_film_percent": 26, "width_of_hyperbolic_range_eV": 0.0, "absorption_of_a_small_sphere_in_water_um2_per_um3": {"400 to 700 nm": 13, "700 to 1350 nm": 8.7}, "mean_interband_ε2_from_800_to_2500_nm": 29}, "ground_state": {"method": "r²SCAN", "program": "dft", "energy_above_hull_meV_per_atom": 67, "magnetic_order": "none"}, "notes_on_the_results": {"notes": ["The free electrons' plasma energy is 3.48 eV (4.0 nearly perpendicular to the ab plane, 3.2 along b and 3.1 at 9° from a). The plasmon is given for light polarised in the direction in which the crystal conducts best. With the transitions between bands, the lowest plasmon lies at 13.91 eV, where that polarisation's ε₁ rises through zero and ε₂, with the free electrons' part, is 0.19.", "For light polarised in the direction in which the crystal conducts best, the ε₂ of the transitions between bands is already over 1 at 0.3 eV, the lowest energy that is looked at, so no onset is given. A clear window, in which it stays under 1 just above the plasmon, is looked for only where the plasmon lies under 5 eV.", "At 633 nm, by axis, ε is −8.6 + 28i at 33° from c, 2.8 + 3.3i along b and 6.6 + 24i at 33° from a. Depending on the polarisation, the reflectance runs from 17 to 64%, a contrast of 46 points by the unrounded values.", "Between 0.5 and 5 eV, a small sphere of it in water absorbs with its most prominent peak at 1.68 eV, where its cross-section for each volume is 12 μm² per μm³ and ε is 0.03 + 4.7i for the polarisation that absorbs most. By 5 eV that cross-section has risen further, to 68. The sphere's plasmon needs ε₁ near −3.5 and a small ε₂.", "From 0.65 eV to 5.58 eV, ε₁ is negative for one polarisation and positive for another. But to count as hyperbolic it has to be larger in size than ε₂ in both, and no such range is 0.05 eV wide. Within that stretch it comes nearest at 3.88 eV, where ε is −7.0 + 9.3i nearly perpendicular to the ab plane and 6.6 + 8.6i along b."]}, "run_times": {"this_property": ["r²SCAN single point with independent-particle optics (11 atoms, 240 k-points, 120-point k-mesh for the optics, 151 bands, k·p interpolation between the k-points): 45 s on 16 vCPUs (AMD EPYC)."]}}